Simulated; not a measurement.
{"formula": "La2TiPd3Sb4", "space_group": "P-4m2", "property": "magnetic ground state among collinear orders", "method": {"name": "r²SCAN", "program": "dft", "known_error": "On metals with no moment on V to Ni or in an f shell in our tests, it told rightly whether a magnet has a net moment or is an antiferromagnet in 4 of 7, gave moments to 7 of 18 that have no magnetic order, and made weak magnets' moments several times too large. Its competing phases and elements may have used any of our builds. Put on one zero, their energies agreed within 0.13 meV per atom in nine of ten, but about one magnetic run in fifty ended in another state."}, "notes": ["The moments are spins alone, and a site's is that within a sphere whose radius is about 0.4 of its atom's shortest bond.", "A label such as Sb3 counts that element's sites, in the structure's order.", "The values with spin–orbit coupling rest on a further run, with no atom moved and the spins started along c. All the others leave it out.", "The polarisation is averaged over about 0.1 eV.", "r²SCAN can give a metal moments that are too large, or that the real one lacks, and can choose the wrong order."], "caution": "Some of these results are doubtful; see the notes after them.", "structure": {"cell": {"a": 4.553, "c": 11.292}, "sites": [["La", "2g", 0, 0.5, 0.2548], ["Ti", "1a", 0, 0, 0], ["Pd", "1b", 0.5, 0.5, 0], ["Pd", "2g", 0, 0.5, 0.6297], ["Sb", "1c", 0.5, 0.5, 0.5], ["Sb", "1d", 0, 0, 0.5], ["Sb", "2g", 0, 0.5, 0.8622]], "relaxed_in": "r²SCAN", "starting_structure": "a calculated one from the Alexandria database"}, "values": {"magnetic_order": "ferromagnetic", "kind_of_order_is_decided_in_this_method": true, "net_moment_μB_per_formula_unit": 1.75, "magnetisation_T": 0.087, "site_moments_μB": {"La": 0.11, "Ti": 1.09, "Sb3": -0.04}, "spin_polarisation_at_fermi_level_percent": 29, "with_spin_orbit": {"sizes_of_spin_moments_μB": {"Ti": 1.08}, "net_spin_moment_μB_per_formula_unit": 1.7}, "without_it_on_the_same_k_points": {"sizes_of_spin_moments_μB": {"Ti": 1.07}, "net_spin_moment_μB_per_formula_unit": 1.7}, "list_of_orders": [{"order": "parallel spins", "energy_meV_per_magnetic_atom": 0}, {"order": "spins opposed in none of the Ti–Ti pairs at 4.55 Å and all at 11.29 Å", "energy_meV_per_magnetic_atom": 9.0}, {"order": "spins opposed in 1/4 of the Ti–Ti pairs at 4.55 Å and none at 11.29 Å", "energy_meV_per_magnetic_atom": 43}, {"order": "spins opposed in half of the Ti–Ti pairs at 4.55 Å and all at 11.29 Å", "energy_meV_per_magnetic_atom": 65}, {"order": "spins opposed in all of the Ti–Ti pairs at 4.55 Å and none at 11.29 Å", "energy_meV_per_magnetic_atom": 132}]}, "ground_state": {"method": "r²SCAN", "program": "dft", "energy_above_hull_meV_per_atom": 99}, "notes_on_the_results": {"notes": ["By their coarse meshes of k-points, the list's energies can be several meV off.", "This is the lowest state found from eight collinear starts. The list's distances and energies, per Ti, are from rougher runs with fewer k-points, on the structure relaxed from parallel spins. With the full k-points, and relaxed only where that promised a gain, the best other state lies 13.0 meV per Ti higher. The list leaves out further states, from +71 up."]}}